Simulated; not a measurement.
{"formula": "Sr11In7", "space_group": "Fm-3m", "property": "surface energy and work function", "of": {"face": "(1 1 1)", "termination": "half a plane of Sr, with In at 0.72 Å beneath it as cut"}, "method": {"name": "r²SCAN on a slab", "program": "dft"}, "notes": ["The cut leaves half of one plane on each side, and a face that ends in a whole plane can have very different values.", "The cut breaks 13.8 Sr–Sr (4.00 to 4.34 Å) and 10.9 Sr–In (3.43 to 3.90 Å) bonds per nm², for the two new faces together.", "The slab is bare and stoichiometric. A learned potential (PET-OMat) chose its cut and starting positions, from which r²SCAN relaxed it."], "caution": "Some of these results are doubtful; see the notes after them.", "structure": {"cell": {"a": 17.815}, "sites": [["Sr", "4a", 0, 0, 0], ["Sr", "4b", 0.5, 0.5, 0.5], ["Sr", "32f", 0.3705, 0.3705, 0.3705], ["Sr", "48h", 0, 0.1677, 0.1677], ["In", "24e", 0.2813, 0, 0], ["In", "32f", 0.19, 0.19, 0.19]], "relaxed_in": "r²SCAN", "starting_structure": "a calculated one from the Materials Project", "slab": {"atoms": 72, "thickness_A": 10.3, "surface_cell": {"a": 12.6, "b": 21.81, "gamma": 90.0}}}, "values": {"surface_energy_J_per_m2": null, "work_function_eV": null}, "ground_state": {"method": "r²SCAN", "program": "dft", "energy_above_hull_meV_per_atom": 11, "magnetic_order": "antiferromagnetic"}, "notes_on_the_results": {"notes": ["More than 3.5 Å below the face, neighbouring atoms move 0.6 Å against each other as the slab relaxes, so it may no longer be a piece of this crystal. So its figures are unreliable, and none is given as a value.", "The remaining notes are on the crystal's structure and ground state.", "DFT often gives a metal weak moments that the real one lacks, so this one's may not be real."], "on_the_method": {"known_error": "None applies, since it gives no value."}}, "run_times": {"this_property": ["The learned potential PET-OMat, first guess at the structure, which DFT may not use (72 atoms): 13 s on 4 vCPUs (AMD EPYC).", "The learned potential PET-OMat, screening and relaxations of candidate slabs, 3 runs (at most 96 atoms): from 54 s (1 face) to 2.3 min (3 faces) on 16 vCPUs (AMD EPYC), summing to 4.6 min.", "r²SCAN relaxation in a fixed cell, 4 runs (72 atoms, 6 k-points, spin-polarised, cell with vacuum): from 6.7 min (5 steps) to 10 min (6 steps) on 32 vCPUs (AMD EPYC), summing to 35 min.", "r²SCAN relaxation in a fixed cell, 5 runs (72 atoms, 9 k-points, spin-polarised, cell with vacuum): from 5.2 min (5 steps) to 18 min (9 steps) on 16 vCPUs (AMD EPYC), summing to 49 min.", "r²SCAN single point, 9 runs (72 atoms, spin-polarised): from 3.9 min (100 k-points) to 21 min (25 k-points, cell with vacuum) on 16 vCPUs (AMD EPYC), summing to 1.7 h.", "Together these used 60 vCPU-hours.", "These runs were for 6 cuts of its faces together."]}}